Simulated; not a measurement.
{"title": "Diffusion of H through NbB₂, as an interstitial", "series": ["H in conducting borides, oxides and phosphides, between the sites", "Light impurities in NbB₂, between the sites"], "method": "Plane-wave PAW DFT in VASP 6.6.1, in a neutral periodic cell of the ideal crystal, of fixed size, with no spin–orbit coupling. The supercells have no spin, though PBEsol tested the guest's main structures for a moment. The learned potentials PET-OMat-S 1.0 and PET-MAD-S 1.6 proposed structures and shaped the optimiser's steps, and give none of the values. r²SCAN relaxed them with quicker settings: a coarse 2×2×2 k-mesh, a smearing of 0.2 eV, a cutoff of 400 eV, and softer PAW datasets, some with fewer semicore shells. Those also gave the guest's force constants, by central differences with the host held still. Its final energies are single points at 500 eV, with the recommended or harder datasets, on a 5×5×5 mesh in the coarse mesh's density (Harris's energy), extrapolated from a smearing of 0.1 eV to none. For those each structure was given any symmetry that it had within 0.1 Å, and stretched to those datasets' lattice, which was relaxed at 800 eV. r²SCAN+rVV10, PBEsol and RPBE gave single points at those structures on the coarse mesh, stretched to each one's own lattice (for r²SCAN+rVV10 only to first order, by the pressure), and take r²SCAN's correction for the mesh and its force constants. Each relaxed its own gases and elements.", "search": "Between them the potentials found 15 forms and tried 84 paths. r²SCAN's runs on those that could matter numbered 9 for single points, 3 for relaxations and 3 for searches for saddles. Each new saddle that converged was followed down to its ends. Twenty random cases were searched again, harder and from another seed but with the same potentials. They gave no path that was over 0.02 eV (1%) lower. The guest may push out a host atom that stays near, but the crystal has no other defect. In a real film, grain boundaries are often much faster than the lattice.", "definitions": "A migration barrier is the highest saddle of the lowest path found on which the guest can travel without end in those directions, over its lowest form. Directions are on the conventional cell's three axes. The diffusivity is a lone interstitial's, from harmonic transition-state theory for each hop found, summed over the crystal's network of them. It counts only the guest's own vibrations, and leaves out the host's, tunnelling, recrossing, expansion, melting and changes of phase. The theory fails where a barrier is under a few kT, and an error of 0.1 eV is 0.75 decades at 400 °C. The activation energy and D₀ are those of the tangent to ln D against 1/kT. The permeability is the interstitials' steady flux times a film's thickness, with 1 bar of each named gas on one side and no guest on the other. It assumes a dilute solution, surfaces in equilibrium with the gases, and that no compound of the guest forms, so under a reactive gas it's only a coefficient, to be scaled down to the guest's real activity. A relaxation volume is the defect's swelling of the crystal at a fixed shape: the rise in the cell's pressure times its volume, over the bulk modulus for an even scaling of the perfect crystal. A free crystal's can differ much where the crystal is anisotropic or its atoms shift under pressure, and a small one even in sign. The strain energy is roughly what the even swelling would release, and hasn't been taken off.", "known_errors": "The main method was set against measurements of hydrogen in compounds: 1 of its activation energies was off by 22% (0.10 eV too high). That had too few cases for a verdict. Any other quantity here is unchecked. In tests, a still finer mesh moved barriers by up to 0.04 eV (3%) in eight cases, harder datasets at 600 eV by up to 0.01 eV (1%) in six, and a self-consistent density by as much in five. The fine mesh's own correction can be 0.2 eV (about 10%), so the path that the coarse one chose may not be quite the lowest. The cell's size wasn't tested. Relaxation volumes come from the coarse mesh, and were up to 12% off for five interstitials, and probably about 20% for copper's vacancy, though one doubtful test gave 50%. A hop that seemed to lie well under the highest had only one single point, which can miss its top.", "doubts": ["Some of these results are doubtful; see the notes after them."], "host": {"name": "NbB₂", "structure": "AlB₂ type", "space_group": "P6/mmm (191)", "r²SCAN lattice constants, Å": [3.101, 3.101, 3.322], "r²SCAN bulk modulus, under a uniform stretch with no relaxation, GPa": 297, "supercell": "192 sites, about 12 Å or more from their images", "formation energy, eV per atom": {"r²SCAN": -0.76, "r²SCAN+rVV10": -0.77, "PBEsol": -0.79, "RPBE": -0.72}, "r²SCAN mean Bader charges, e": {"Nb": 1.39, "B": -0.7}}, "traps": "In r²SCAN, the B vacancy binds this guest by 1.55 eV. In r²SCAN, the Nb vacancy binds this guest by 1.08 eV. With vacancies in equilibrium, r²SCAN has at most about 10^-11 of the guests as interstitials at 400 °C. So a measured diffusivity would be that much lower, unless the guest moves faster with vacancies, which wasn't calculated. Such traps lower the effective diffusivity, but not the steady permeation by interstitials.", "values": {"migration barrier within the (0 0 1) plane, eV": {"static": {"r²SCAN": 0.38, "r²SCAN+rVV10": 0.39, "PBEsol": 0.41, "RPBE": 0.37}, "with zero-point energies": {"r²SCAN": 0.36, "r²SCAN+rVV10": 0.37, "PBEsol": 0.39, "RPBE": 0.35}}, "migration barrier in all three dimensions, eV": {"static": {"r²SCAN": 1.18, "r²SCAN+rVV10": 1.2, "PBEsol": 1.24, "RPBE": 1.13}, "with zero-point energies": {"r²SCAN": 1.17, "r²SCAN+rVV10": 1.18, "PBEsol": 1.22, "RPBE": 1.12}}, "agreement": "r²SCAN, r²SCAN+rVV10, PBEsol and RPBE put the lowest static barrier from 0.37 to 0.41 eV, a spread of 11% of r²SCAN's value.", "diffusivity in the fastest direction": {"direction, in r²SCAN at 400 °C": "within the (0 0 1) plane", "log₁₀ D, with D in m²/s": {"100 °C": {"r²SCAN": -11.9, "r²SCAN+rVV10": -12.0, "PBEsol": -12.3, "RPBE": -11.8}, "400 °C": {"r²SCAN": -9.6, "r²SCAN+rVV10": -9.6, "PBEsol": -9.8, "RPBE": -9.5}, "800 °C": {"r²SCAN": -8.5, "r²SCAN+rVV10": -8.5, "PBEsol": -8.6, "RPBE": -8.4}}, "activation energy at 400 °C, eV": {"r²SCAN": 0.4, "r²SCAN+rVV10": 0.4, "PBEsol": 0.42, "RPBE": 0.38}, "log₁₀ D₀ at 400 °C, with D₀ in m²/s": {"r²SCAN": -6.6, "r²SCAN+rVV10": -6.6, "PBEsol": -6.6, "RPBE": -6.6}}, "diffusivity in the slowest direction": {"direction, in r²SCAN at 400 °C": "along [0 0 1]", "log₁₀ D, with D in m²/s": {"100 °C": {"r²SCAN": -22.0, "r²SCAN+rVV10": -22.2, "PBEsol": -22.7, "RPBE": -21.3}, "400 °C": {"r²SCAN": -14.8, "r²SCAN+rVV10": -14.9, "PBEsol": -15.1, "RPBE": -14.4}, "800 °C": {"r²SCAN": -11.4, "r²SCAN+rVV10": -11.5, "PBEsol": -11.7, "RPBE": -11.2}}, "activation energy at 400 °C, eV": {"r²SCAN": 1.2, "r²SCAN+rVV10": 1.22, "PBEsol": 1.25, "RPBE": 1.15}, "log₁₀ D₀ at 400 °C, with D₀ in m²/s": {"r²SCAN": -5.8, "r²SCAN+rVV10": -5.8, "PBEsol": -5.8, "RPBE": -5.8}}, "r²SCAN's diffusivity of deuterium over that of H": {"100 °C": 0.78, "400 °C": 0.76, "800 °C": 0.73}, "log₁₀ of the permeability in the fastest direction, in atoms m⁻¹ s⁻¹": {"under H₂": {"100 °C": {"r²SCAN": -18.8, "r²SCAN+rVV10": -18.4, "PBEsol": -15.7, "RPBE": -19.0}, "400 °C": {"r²SCAN": -2.0, "r²SCAN+rVV10": -1.8, "PBEsol": -0.3, "RPBE": -2.1}, "800 °C": {"r²SCAN": 5.8, "r²SCAN+rVV10": 5.9, "PBEsol": 6.9, "RPBE": 5.7}}}}, "the lowest form, in r²SCAN": {"form": "The guest lies 1.36 Å from the nearest site, which is one of B.", "guest's nearest atoms' distances, Å": {"B": [1.42]}, "guest's Bader charge, e": -0.49, "guest's Bader volume, Å³": 3.0, "quanta of the guest's vibrations, meV": [120, 171, 171], "relaxation volume, Å³": 2.7, "strain energy of the fixed cell, eV": 0.0, "atoms around the guest (x y z from it, Å)": "B 0.00 0.00 1.42; Nb -1.60 -0.92 -0.32; Nb 0.00 1.84 -0.32; Nb 1.60 -0.92 -0.32; B 0.00 0.00 -2.05; B 1.58 0.91 1.39; B 0.00 -1.82 1.39; B -1.58 0.91 1.39; B 1.56 0.90 -1.99; B 0.00 -1.80 -1.99; B -1.56 0.90 -1.99; B -1.56 -2.70 1.36; B -3.12 0.00 1.36; B 1.56 2.70 1.36; B 3.12 0.00 1.36; B 1.56 -2.70 1.36; B -1.56 2.70 1.36"}, "the highest saddle for travel within the (0 0 1) plane, in r²SCAN": {"on a hop in which": "the guest moves 1.0 Å", "form": "The guest lies 1.22 Å from the nearest site, which is one of B.", "guest's nearest atoms' distances, Å": {"B": [1.33, 1.63]}, "guest's Bader charge, e": -0.59, "guest's Bader volume, Å³": 3.2, "quanta of the guest's vibrations across the path, meV": [192, 231], "relaxation volume, Å³": 3.2, "strain energy of the fixed cell, eV": 0.01, "atoms around the guest (x y z from it, Å)": "B -0.62 -0.36 1.12; B 1.04 0.60 1.11; Nb -0.60 1.55 -0.70; Nb 1.04 -1.30 -0.70; B -0.57 -0.33 -2.34; B -0.57 -2.14 1.04; B -2.14 0.58 1.04; Nb -2.14 -1.23 -0.65; B 0.99 0.57 -2.33; B 0.99 2.37 1.03; B 2.55 -0.33 1.03; Nb 2.54 1.47 -0.64; Nb -0.57 1.47 2.70; Nb 0.99 -1.23 2.70; B -0.57 -2.13 -2.32; B -2.13 0.57 -2.32; B 0.99 -3.03 1.03; B -2.13 2.38 1.03; B 0.99 2.37 -2.33; B 2.55 -0.33 -2.33; B 2.55 -2.13 1.03; B -0.57 3.27 1.03"}, "the highest saddle for travel in all three dimensions, in r²SCAN": {"on a hop in which": "the guest moves 1.32 Å", "form": "The guest lies 1.17 Å from the nearest site, which is one of B.", "guest's nearest atoms' distances, Å": {"B": [1.29, 1.29]}, "guest's Bader charge, e": -0.81, "guest's Bader volume, Å³": 3.6, "quanta of the guest's vibrations across the path, meV": [207, 222], "relaxation volume, Å³": 4.1, "strain energy of the fixed cell, eV": 0.01, "atoms around the guest (x y z from it, Å)": "B 1.23 -0.12 -0.36; B -0.51 -1.13 -0.36; Nb -0.46 0.79 1.53; B 1.15 1.67 -0.32; B -2.02 -0.16 -0.32; Nb -0.44 0.77 -2.09; B -0.42 2.52 -0.30; B -1.97 1.63 -0.30; Nb 1.14 -1.97 1.40; B 2.71 -1.06 -0.30; B -0.43 -2.88 -0.30; Nb 1.13 -1.95 -1.97; Nb -1.99 -1.94 1.37; Nb 2.68 0.75 1.37; B 1.13 -0.15 3.06; B -0.43 -1.06 3.06; Nb -2.01 -1.97 -1.99; Nb 2.70 0.75 -1.99"}, "path": {"about": "These hops can be repeated without end, with any steps between forms that differ by under 0.35 Å, which are taken to have no barrier and aren't listed. Energies here are r²SCAN's with the quicker settings, which can be 0.1 eV or more off, over form A, which is the lowest. A form with no energy wasn't fully relaxed in DFT, and its shape may be a learned potential's.", "forms": {"A": {"energy, eV": 0.0, "form": "The guest lies 1.36 Å from the nearest site, which is one of B.", "guest's nearest atoms' distances, Å": {"B": [1.42]}}, "B": {"energy, eV": 0.31, "form": "The guest lies 1.29 Å from the nearest site, which is one of B.", "guest's nearest atoms' distances, Å": {"B": [1.4, 1.4]}}}, "hops": [{"from": "A", "to": "B", "in which": "the guest moves 1.0 Å", "top, eV": 0.34}, {"from": "B", "to": "A", "in which": "the guest moves 1.0 Å", "top, eV": 0.34}]}, "notes_on_the_results": {"doubts": ["In r²SCAN, vacancies of all its elements, in the crystal's own proportions, cost only -0.20 eV each. So the real crystal is probably full of them, and the ideal one may describe it poorly."]}, "run_times": ["a perfect crystal, relaxed in r²SCAN in VASP, 4 runs (1 to 12 atoms): 56 to 417 s each on 32 vCPUs (AMD EPYC, Intel Xeon).", "a perfect crystal, relaxed in PBEsol in VASP, 3 runs (1 to 12 atoms): 43 to 209 s each on 32 vCPUs (AMD EPYC, Intel Xeon).", "a perfect crystal, relaxed in RPBE in VASP, 3 runs (1 to 12 atoms): 41 to 324 s each on 32 vCPUs (AMD EPYC).", "a perfect crystal, relaxed in r²SCAN+rVV10 in VASP, 3 runs (1 to 12 atoms): 102 to 400 s each on 32 vCPUs (AMD EPYC, Intel Xeon).", "a reference gas, relaxed in r²SCAN in VASP, with its vibrations (2 atoms): 197 s on 16 vCPUs (AMD EPYC).", "a reference gas, relaxed in PBEsol in VASP, with its vibrations (2 atoms): 195 s on 16 vCPUs (AMD EPYC).", "a reference gas, relaxed in RPBE in VASP, with its vibrations (2 atoms): 90 s on 16 vCPUs (AMD EPYC).", "a reference gas, relaxed in r²SCAN+rVV10 in VASP, with its vibrations (2 atoms): 550 s on 16 vCPUs (AMD EPYC).", "single points in r²SCAN and r²SCAN+rVV10 in VASP, with Bader charges by critic2, and r²SCAN's levels on the fine mesh, 5 runs (192 to 193 atoms): 6,323 to 14,459 s each on 32 vCPUs (AMD EPYC, Intel Xeon).", "a PBEsol single point in VASP, on the coarse mesh, 5 runs (192 to 193 atoms): 773 to 1,477 s each on 16 vCPUs (AMD EPYC).", "a RPBE single point in VASP, on the coarse mesh, 5 runs (192 to 193 atoms): 1,131 to 1,722 s each on 16 vCPUs (AMD EPYC, Intel Xeon).", "a search for forms and paths with the learned potential PET-OMat-S 1.0, which only proposes structures (193 atoms): 1,696 s on 8 vCPUs (AMD EPYC).", "a search for forms and paths with the learned potential PET-MAD-S 1.6, which only proposes structures (193 atoms): 5,455 s on 8 vCPUs (AMD EPYC).", "the choice of the next runs, with any further paths from the learned potential PET-OMat-S 1.0, 5 runs: 2 to 4 s each on 4 vCPUs (AMD EPYC).", "a r²SCAN single point in VASP, to screen a proposed structure, 9 runs (193 atoms): 987 to 1,700 s each on 16 vCPUs (AMD EPYC, Intel Xeon).", "a r²SCAN relaxation in VASP, with the guest's force constants, 3 runs (193 atoms): 2,714 to 5,076 s each on 32 vCPUs (AMD EPYC, Intel Xeon).", "a r²SCAN search for a saddle in VASP, with the guest's force constants and a descent to its ends, 3 runs (193 atoms): 2,824 to 6,575 s each on 32 vCPUs (AMD EPYC).", "PBEsol single points in VASP, with and without spin, 2 runs (193 atoms): 2,036 to 2,620 s each on 16 vCPUs (AMD EPYC, Intel Xeon)."]}